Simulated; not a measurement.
{"formula": "KLiPu2Cl8", "space_group": "P2/m", "property": "band gap", "method": {"name": "HSE06, without phonons or spin–orbit coupling", "program": "dft", "known_error": "We have no test on such magnets, and in our tests on four magnetic dioxides of actinides HSE06 missed the measured gap by 0.3 eV on average."}, "notes": ["Spin–orbit coupling, which is left out, splits a partly filled f shell, and may change this gap markedly.", "Coordinates of k are in the reciprocal axes of the conventional cell.", "The remaining notes are on the crystal's structure and ground state.", "A partly filled 5f shell has several states in r²SCAN, and a calculation can end in one that is up to 0.1 eV per atom above the lowest, with another gap and another ranking of the magnetic orders.", "r²SCAN puts the filled 5f levels of plutonium too high and the empty ones too low, so the real gap may be much wider than r²SCAN's, as it was by 1.5 to 2 eV in our tests of three dioxides.", "r²SCAN+rVV10 can choose the wrong magnetic order, or give one to a crystal that really has none."], "caution": "The crystal's structure or ground state is in some doubt; see the notes after the results.", "structure": {"cell": {"a": 6.275, "b": 8.552, "c": 6.414, "beta": 93.6}, "sites": [["K", "1a", 0, 0, 0], ["Li", "1b", 0, 0.5, 0], ["Pu", "2l", 0.5, 0.2592, 0.5], ["Cl", "2m", 0.2733, 0, 0.6271], ["Cl", "2n", 0.2646, 0.5, 0.6556], ["Cl", "4o", 0.2413, 0.2841, 0.1562]], "relaxed_in": "r²SCAN+rVV10", "starting_structure": "a calculated one from the Alexandria database"}, "values": {"band_gap_eV": 3.65, "gap_type": "direct", "valence_top_at": "zone-boundary point k = (0.5, 0, 0)", "conduction_bottom_at": "zone-boundary point k = (0.5, 0, 0)", "least_direct_gap_eV": 3.65, "band_gap_with_spin_orbit_eV": null}, "ground_state": {"method": "r²SCAN+rVV10", "program": "dft", "energy_above_hull_meV_per_atom": 94, "band_gap_eV": 1.09, "band_gap_with_spin_orbit_eV": 0.91, "magnetic_order": "antiferromagnetic"}, "notes_on_the_results": {"notes": ["HSE06 with spin–orbit coupling isn't set up here for magnets. The change that the coupling makes in r²SCAN+rVV10 would leave a gap of 3.47 eV, but what it does to this partly filled shell there needn't hold in HSE06.", "The remaining notes are on the crystal's structure and ground state.", "The ground state's moments on plutonium are the spins alone, without the orbital moments that spin–orbit coupling brings. The real moments on plutonium, and their order, may be quite different, or they may vanish."]}, "run_times": {"this_property": ["HSE06 single point with band energies, 2 runs (12 atoms, 24 k-points, bands at 4 k-points, spin-polarised): 4.7 to 5.9 min each on 16 vCPUs (Intel Xeon).", "PBEsol+U single point, 2 runs (12 atoms, 8 k-points, spin-polarised): 30 to 37 s each on 4 vCPUs (Intel Xeon).", "PBEsol+U search for the lowest filling of the orbitals (12 atoms, 8 k-points, spin-polarised, light settings): 2.0 min on 4 vCPUs (Intel Xeon).", "Together these used 3.0 vCPU-hours."]}}